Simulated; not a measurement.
{"formula": "Zn4(P2S6)3", "space_group": "C2/m", "property": "phonon spectrum", "method": {"name": "harmonic phonons by finite displacements in r²SCAN+rVV10", "program": "The DFT code for the forces and phonopy 4.13 for the interpolation, with our own scripts for the force constants and sums", "known_error": "In our tests of r²SCAN on insulators without moments, the highest optical frequency at Γ, without any longitudinal shift, was typically 1.3% from the measured one (91 crystals) and the entropy at 298 K 1.2% (62), with nine in ten within about 6 and 4%, but one soft polar mode was 30% too low."}, "notes": ["The force constants are from frozen waves at 6 distinct wavevectors, on a superlattice that is at least 13 Å across.", "The LO–TO splitting is from Born charges and ε∞ found by perturbation theory with r²SCAN.", "The optical frequencies at Γ are without the shift of the longitudinal modes.", "The sums over the modes are given whether or not the crystal survives to each temperature, and leave out anharmonicity and thermal expansion.", "An instability between the calculated wavevectors could be missed, as could a weak one to a uniform strain.", "The Debye temperature is that of a Debye spectrum with the same mean frequency, and can lie far from the usual one, which rests on the sound waves.", "The dispersion's lines are in the reciprocal axes of the conventional cell, and run from Γ up to the wave that doubles the primitive cell. A point with * is interpolated, which is least sure for the lowest branches, and can make a real mode imaginary. At ζ = 0 the longitudinal modes have their shift for that direction.", "Wavevectors q are in the reciprocal axes of the conventional cell.", "The remaining notes are on the crystal's structure and ground state.", "The gap in r²SCAN+rVV10 is typically 20 to 30% too narrow, by our tests."], "structure": {"cell": {"a": 18.169, "b": 10.608, "c": 6.531, "beta": 95.74}, "sites": [["Zn", "8j", 0.1255, 0.1738, 0.1751], ["P", "4i", 0.0241, 0, 0.8495], ["P", "4i", 0.2805, 0, 0.1228], ["P", "4i", 0.3751, 0, 0.7923], ["S", "4i", 0.0733, 0, 0.3441], ["S", "4i", 0.2583, 0, 0.7954], ["S", "4i", 0.3966, 0, 0.119], ["S", "8j", 0.0804, 0.1621, 0.829], ["S", "8j", 0.0842, 0.3498, 0.3419], ["S", "8j", 0.2474, 0.3383, 0.7469]], "relaxed_in": "r²SCAN+rVV10", "starting_structure": "a measured one from the Crystallography Open Database"}, "values": {"has_imaginary_modes": false, "highest_frequency_cm-1": 643, "optical_frequencies_at_gamma_cm-1": [56, 57, 58, 60, 70, 72, 74, 75, 83, 84, 87, 87, 88, 92, 94, 100, 101, 108, 114, 123, 136, 138, 145, 146, 156, 160, 160, 164, 170, 175, 181, 197, 197, 213, 213, 217, 222, 228, 230, 241, 259, 259, 266, 267, 272, 273, 275, 277, 296, 297, 302, 303, 311, 312, 315, 327, 348, 349, 371, 371, 374, 394, 395, 424, 425, 453, 521, 527, 534, 549, 552, 572, 578, 595, 599, 602, 604, 609, 614, 631, 638], "highest_longitudinal_frequency_at_gamma_cm-1": 640, "frequencies_at_zone_boundary_cm-1": {"q = (0, 0, 1/2)": [17, 35, 51, 54, 65, 66, 72, 73, 75, 75, 76, 79, 84, 85, 88, 89, 94, 95, 96, 100, 108, 113, 117, 134, 136, 144, 148, 151, 160, 161, 163, 174, 182, 184, 195, 200, 211, 213, 216, 225, 231, 235, 236, 260, 260, 262, 265, 271, 273, 274, 278, 296, 297, 298, 306, 309, 311, 313, 334, 346, 348, 371, 371, 376, 396, 398, 424, 425, 455, 528, 533, 537, 551, 556, 576, 577, 596, 599, 611, 611, 613, 618, 629, 632], "q = (1/2, 1/2, 0)": [28, 39, 40, 51, 52, 58, 64, 68, 69, 76, 77, 78, 84, 86, 87, 91, 92, 95, 104, 111, 115, 121, 123, 130, 131, 144, 145, 152, 158, 162, 162, 174, 175, 175, 195, 198, 215, 216, 216, 219, 229, 231, 240, 258, 262, 265, 267, 272, 273, 277, 282, 296, 297, 303, 305, 310, 314, 317, 327, 348, 348, 371, 371, 374, 393, 395, 424, 425, 452, 524, 526, 535, 549, 550, 571, 572, 601, 603, 609, 612, 614, 618, 636, 636], "q = (1, 0, 0)": [32, 33, 37, 40, 52, 58, 62, 64, 67, 70, 73, 81, 87, 88, 88, 90, 94, 94, 101, 107, 111, 118, 120, 137, 143, 144, 147, 149, 158, 161, 164, 172, 176, 179, 193, 198, 214, 217, 218, 222, 228, 229, 239, 260, 263, 266, 267, 272, 274, 276, 276, 296, 296, 302, 304, 310, 311, 322, 327, 348, 350, 371, 371, 374, 394, 396, 425, 425, 453, 520, 533, 547, 551, 552, 572, 584, 598, 600, 602, 607, 612, 612, 618, 643], "q = (1, 0, 1/2)": [38, 42, 45, 46, 63, 66, 67, 68, 75, 75, 81, 83, 84, 88, 88, 91, 93, 93, 103, 105, 110, 113, 114, 136, 139, 144, 147, 148, 157, 160, 164, 175, 181, 182, 195, 197, 215, 216, 217, 223, 229, 235, 235, 259, 260, 264, 265, 272, 272, 276, 276, 296, 297, 298, 306, 309, 309, 316, 333, 346, 350, 371, 371, 377, 396, 397, 424, 425, 455, 528, 531, 548, 550, 556, 572, 577, 600, 602, 606, 608, 614, 618, 627, 631], "q = (1/2, 1/2, 1/2)": [42, 48, 55, 56, 60, 63, 67, 71, 72, 74, 81, 82, 83, 85, 88, 92, 94, 97, 104, 106, 110, 116, 121, 127, 130, 144, 146, 151, 156, 161, 163, 177, 179, 181, 197, 198, 213, 215, 216, 221, 230, 235, 236, 259, 260, 262, 266, 273, 274, 276, 277, 295, 297, 299, 306, 309, 311, 314, 334, 346, 347, 371, 371, 376, 396, 396, 424, 424, 455, 530, 533, 537, 550, 551, 571, 576, 603, 610, 611, 612, 616, 616, 625, 628]}, "dispersion_cm-1": {"(ζ, 0, 0)": {"ζ = 0": [0, 0, 0, 56, 57, 58, 60, 70, 72, 74, 75, 83, 84, 87, 87, 88, 92, 94, 100, 101, 108, 114, 123, 138, 139, 145, 146, 156, 160, 160, 165, 170, 176, 181, 197, 197, 213, 217, 217, 222, 228, 230, 241, 259, 263, 266, 267, 272, 273, 276, 277, 296, 297, 302, 303, 311, 315, 317, 330, 348, 349, 371, 371, 374, 395, 396, 424, 425, 453, 521, 534, 546, 552, 552, 572, 585, 595, 599, 602, 604, 609, 614, 631, 638], "ζ = 1/2*": [17, 21, 33, 46, 52, 60, 63, 64, 71, 74, 75, 80, 83, 88, 89, 89, 92, 96, 101, 108, 109, 111, 124, 138, 140, 144, 147, 153, 159, 161, 164, 171, 176, 180, 195, 198, 214, 217, 218, 222, 228, 229, 240, 259, 263, 266, 267, 271, 273, 276, 277, 296, 297, 302, 304, 311, 312, 320, 328, 348, 349, 371, 371, 374, 395, 396, 424, 425, 453, 520, 534, 547, 551, 552, 572, 584, 597, 600, 601, 605, 610, 614, 624, 642], "ζ = 1": [32, 33, 37, 40, 52, 58, 62, 64, 67, 70, 73, 81, 87, 88, 88, 90, 94, 94, 101, 107, 111, 118, 120, 137, 143, 144, 147, 149, 158, 161, 164, 172, 176, 179, 193, 198, 214, 217, 218, 222, 228, 229, 239, 260, 263, 266, 267, 272, 274, 276, 276, 296, 296, 302, 304, 310, 311, 322, 327, 348, 350, 371, 371, 374, 394, 396, 425, 425, 453, 520, 533, 547, 551, 552, 572, 584, 598, 600, 602, 607, 612, 612, 618, 643]}, "(0, ζ, 0)": {"ζ = 0": [0, 0, 0, 56, 57, 58, 60, 70, 72, 74, 75, 83, 84, 87, 87, 88, 92, 94, 100, 102, 108, 117, 123, 136, 138, 145, 146, 156, 160, 161, 164, 170, 175, 181, 197, 197, 213, 213, 217, 222, 229, 230, 241, 259, 261, 266, 267, 272, 273, 275, 290, 296, 297, 302, 303, 312, 312, 315, 327, 348, 349, 371, 371, 374, 394, 395, 424, 425, 453, 521, 527, 534, 549, 552, 572, 578, 595, 602, 603, 609, 614, 630, 638, 640], "ζ = 1/2*": [25, 36, 44, 47, 55, 60, 64, 66, 70, 77, 77, 80, 80, 85, 88, 92, 92, 94, 104, 111, 117, 118, 126, 127, 131, 145, 145, 155, 155, 161, 163, 174, 175, 176, 195, 198, 215, 216, 216, 220, 229, 231, 240, 259, 261, 265, 267, 272, 273, 276, 283, 296, 297, 304, 304, 311, 312, 318, 327, 348, 348, 371, 371, 374, 393, 395, 424, 425, 452, 524, 526, 536, 548, 550, 571, 572, 600, 605, 609, 610, 612, 622, 629, 642], "ζ = 1": [32, 33, 37, 40, 52, 58, 62, 64, 67, 70, 73, 81, 87, 88, 88, 90, 94, 94, 101, 107, 111, 118, 120, 137, 143, 144, 147, 149, 158, 161, 164, 172, 176, 179, 193, 198, 214, 217, 218, 222, 228, 229, 239, 260, 263, 266, 267, 272, 274, 276, 276, 296, 296, 302, 304, 310, 311, 322, 327, 348, 350, 371, 371, 374, 394, 396, 425, 425, 453, 520, 533, 547, 551, 552, 572, 584, 598, 600, 602, 607, 612, 612, 618, 643]}, "(0, 0, ζ)": {"ζ = 0": [0, 0, 0, 56, 57, 58, 60, 70, 72, 74, 75, 83, 84, 87, 87, 88, 92, 94, 100, 101, 108, 114, 123, 136, 138, 145, 146, 156, 160, 160, 165, 171, 175, 181, 197, 197, 213, 213, 217, 223, 228, 230, 241, 259, 259, 266, 267, 272, 273, 275, 277, 296, 297, 302, 303, 311, 312, 315, 329, 348, 349, 371, 371, 374, 395, 398, 424, 425, 454, 521, 534, 535, 552, 553, 572, 581, 595, 599, 602, 604, 609, 615, 631, 638], "ζ = 1/4*": [10, 22, 37, 55, 62, 63, 66, 69, 72, 75, 78, 83, 83, 85, 86, 89, 92, 95, 97, 102, 108, 114, 120, 135, 137, 144, 148, 153, 160, 161, 164, 173, 180, 181, 196, 199, 212, 213, 216, 224, 229, 233, 239, 259, 260, 265, 265, 272, 273, 276, 276, 296, 297, 299, 305, 310, 311, 314, 332, 347, 348, 371, 371, 375, 396, 398, 424, 425, 455, 524, 533, 536, 551, 554, 573, 579, 596, 598, 605, 610, 611, 617, 629, 636], "ζ = 1/2": [17, 35, 51, 54, 65, 66, 72, 73, 75, 75, 76, 79, 84, 85, 88, 89, 94, 95, 96, 100, 108, 113, 117, 134, 136, 144, 148, 151, 160, 161, 163, 174, 182, 184, 195, 200, 211, 213, 216, 225, 231, 235, 236, 260, 260, 262, 265, 271, 273, 274, 278, 296, 297, 298, 306, 309, 311, 313, 334, 346, 348, 371, 371, 376, 396, 398, 424, 425, 455, 528, 533, 537, 551, 556, 576, 577, 596, 599, 611, 611, 613, 618, 629, 632]}}, "density_of_states": {"bin_width_cm-1": 40, "percent_of_modes": [2, 11, 13, 8, 8, 8, 9, 9, 4, 6, 2, 1, 0, 6, 3, 9, 0]}, "mean_frequency_cm-1": 271, "mean_frequency_by_element_cm-1": {"Zn": 144, "P": 406, "S": 254}, "debye_temperature_of_the_mean_frequency_K": 520, "widest_gap_cm-1": 65, "branch_groups": [{"branches": 34, "range_cm-1": [0, 184], "kinetic_energy_percent": {"S": 63, "Zn": 27, "P": 11}}, {"branches": 2, "range_cm-1": [193, 200], "kinetic_energy_percent": {"S": 70, "P": 25}}, {"branches": 7, "range_cm-1": [211, 241], "kinetic_energy_percent": {"S": 67, "P": 22, "Zn": 11}}, {"branches": 16, "range_cm-1": [258, 334], "kinetic_energy_percent": {"S": 82, "Zn": 11}}, {"branches": 2, "range_cm-1": [346, 350], "kinetic_energy_percent": {"S": 84}}, {"branches": 3, "range_cm-1": [371, 377], "kinetic_energy_percent": {"S": 61, "P": 39}}, {"branches": 2, "range_cm-1": [393, 399], "kinetic_energy_percent": {"S": 84, "P": 14}}, {"branches": 2, "range_cm-1": [424, 425], "kinetic_energy_percent": {"S": 96}}, {"branches": 1, "range_cm-1": [452, 455], "kinetic_energy_percent": {"S": 73, "P": 26}}, {"branches": 5, "range_cm-1": [520, 562], "kinetic_energy_percent": {"P": 60, "S": 40}}, {"branches": 2, "range_cm-1": [570, 586], "kinetic_energy_percent": {"P": 64, "S": 36}}, {"branches": 8, "range_cm-1": [595, 643], "kinetic_energy_percent": {"P": 62, "S": 38}}], "zero_point_energy_meV_per_atom": 50.4, "vibrational_free_energy_meV_per_atom": {"50 K": 50, "100 K": 47, "200 K": 32, "298 K": 8, "600 K": -103, "1000 K": -308}, "vibrational_entropy_J_per_K_mol_atoms": {"50 K": 3.3, "100 K": 9.0, "200 K": 19.2, "298 K": 27.0, "600 K": 42.8, "1000 K": 55.2}, "isochoric_heat_capacity_J_per_K_mol_atoms": {"50 K": 5.6, "100 K": 11.3, "200 K": 17.9, "298 K": 21.0, "600 K": 23.8, "1000 K": 24.5}, "isochoric_specific_heat_at_298_K_J_per_g_K": 0.573, "mean_on_site_force_constant_N_per_m": {"Zn": 110, "P": 375, "S": 169}, "rms_displacement_along_one_axis_at_298_K_Å": {"Zn": 0.136, "P": 0.119, "S": 0.141}, "rms_displacement_along_one_axis_at_0_K_Å": {"Zn": 0.051, "P": 0.05, "S": 0.059}, "rms_displacement_by_axis_at_298_K_Å": {"Zn": {"a": 0.132, "b": 0.125, "c": 0.151}, "P": {"a": 0.111, "b": 0.12, "c": 0.125}, "S": {"a": 0.134, "b": 0.142, "c": 0.146}}}, "ground_state": {"method": "r²SCAN+rVV10", "program": "dft", "energy_above_hull_meV_per_atom": 0, "magnetic_order": "none"}, "notes_on_the_results": {"notes": ["The zone's boundary is listed only where a wave doubles the cell. The softest mode there has 56% of its kinetic energy on S, 25% on Zn and 18% on P, and moves the atoms mostly along b."]}, "run_times": {"this_property": ["r²SCAN+rVV10 single point, 210 runs: from 18 s (28 atoms, 64 k-points) to 1.9 min (56 atoms, 32 k-points) on 16 vCPUs (AMD EPYC), summing to 3.1 h.", "r²SCAN DFPT permittivity and Born charges with their ground state (28 atoms, 30 k-points, further k-points of its own for the field's response): 62 s on 16 vCPUs (AMD EPYC).", "phonopy, phonon spectrum and thermal properties from given force constants (28 atoms): 13 s on 4 vCPUs (Intel Xeon).", "phonopy, phonon density of states from given force constants (28 atoms): 2 s on 4 vCPUs (Intel Xeon).", "phonopy, phonon dispersion from given force constants (28 atoms): 2 s on 4 vCPUs (Intel Xeon).", "Together these used 49 vCPU-hours."]}}